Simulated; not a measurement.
{"formula": "Mg4IrCu", "space_group": "I422", "property": "phonon-limited electrical resistivity", "method": {"name": "Harmonic phonons and their coupling to the electrons by linear response in r²SCAN, without spin–orbit coupling, and then the Boltzmann equation, whose result our own script scales to the converged plasma energy", "program": "dft", "known_error": "In our tests it gave 0.35 to 1.6 times the measured resistivities of 37 compounds, and typically 0.85 times."}, "notes": ["The mesh of phonons stands for a supercell 16 Å wide. The electrons' smearing of 0.4 eV, with which the phonons were calculated, can hide a weak charge-density wave. For the sums over the Fermi surface, the phonons and their coupling were interpolated onto a much denser mesh.", "The resistivity that is given without an axis is the inverse of the conductivity's mean over directions, the mean free path is a mean too, and the plasma energy a root mean square.", "Spin–orbit coupling is left out, which may matter with Ir.", "In our tests on 20 superconductors, λ in r²SCAN was typically 1.5 times the value inferred from experiment."], "structure": {"cell": {"a": 6.331, "c": 5.376}, "sites": [["Mg", "8j", 0.1774, 0.6774, 0.25], ["Ir", "2a", 0, 0, 0], ["Cu", "2b", 0, 0, 0.5]], "relaxed_in": "r²SCAN", "starting_structure": "a guess, made by putting other elements into another crystal's structure, and relaxing or resizing it with learned potentials"}, "values": {"resistivity_300K_microohm_cm": 19, "resistivity_by_axis_300K_microohm_cm": {"a": 20, "c": 18}, "resistivity_rise_300K_percent_per_K": 0.36, "resistivity_77K_microohm_cm": 3.2, "resistivity_of_8nm_wire_along_best_of_three_axes_300K_microohm_cm": 54, "current_weighted_mean_free_path_300K_nm": 21, "drude_lifetime_300K_fs": 37, "electronic_thermal_conductivity_by_wiedemann_franz_300K_W_per_m_K": 38, "plasma_energy_eV": 2.6, "plasma_energy_by_axis_eV": {"a": 2.6, "c": 2.7}, "root_mean_square_fermi_speed_1e6_m_per_s": 0.52, "states_of_both_spins_at_fermi_level_per_eV_per_atom": 0.18, "electron_phonon_coupling_lambda": 0.12, "transport_electron_phonon_coupling": 0.12, "phonon_energy_below_which_half_of_the_transport_coupling_lies_meV": 15, "phonon_energy_below_which_half_of_the_resistivity_at_77K_lies_meV": 9.8}, "ground_state": {"method": "r²SCAN", "program": "dft", "energy_above_hull_meV_per_atom": 0, "magnetic_order": "none"}, "notes_on_the_results": {"notes": ["In μΩ cm, the resistivity is 1207 times the transport coupling, λ_tr, over the square of the plasma energy in eV, times 0.95 for how fully 300 K excites the phonons, and times 0.93 for the rest: the current favours the states that scatter least, and the bands change within kT of the Fermi level. The rise with temperature and the value at 77 K are by Ziman's formula, which at 77 K lay 10 to 80% above the full Boltzmann equation in our tests.", "The wire is a square one along c, the best of three directions at right angles, whose walls scatter every electron diffusely. Wires in other directions may differ: in our two tests on cubic metals, they gave up to 7% more in NiAl, and about twice as much in ReO₃.", "The mean free path isn't scaled to the converged plasma energy, and its convergence with the mesh for the Fermi surface wasn't checked. With an eighth of the points on the mesh for the Fermi surface, the resistivity comes out 3% lower, and changes by up to 6% along single directions, and the wire's differs by under 1%. That is usually mostly the coarser mesh's own error, and no error bar. The full mesh's density of states is within 3% of the converged one. The phonons' own mesh wasn't refined. The phonons were calculated directly at none of the wavevectors that would double the primitive cell, so an instability there could be missed."]}, "run_times": {"this_property": ["r²SCAN single point, 2 runs (6 atoms): 8 s (5×5×5 k-mesh) and 17 s (768 k-points) on 4 vCPUs (Intel Xeon).", "r²SCAN relaxation (6 atoms, 7×7×7 k-mesh, 4 steps): 15 s on 4 vCPUs (Intel Xeon).", "r²SCAN DFPT electron–phonon coupling with its ground state, Boltzmann resistivity and Eliashberg equations (6 atoms, 6×6×6 k-mesh, 3×3×3 q-mesh, 16×16×16 fine k- and q-mesh): 8.6 min on 60 vCPUs (Intel Xeon).", "Together these used 8.6 vCPU-hours."]}}